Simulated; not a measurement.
{"formula": "HgZrS2", "space_group": "P2/m", "property": "band gap", "method": {"name": "HSE06, without phonons or spin–orbit coupling, but for the values that name the coupling", "program": "dft", "known_error": "In our tests HSE06 closed several narrow gaps, of up to 0.3 eV, and an optical one of 0.75 eV. A zero can also be false where the real crystal has a lower symmetry."}, "notes": ["The calculation keeps the crystal's symmetry, so it could miss a gap that needs orbitals or charges to order, or atoms to pair."], "values": {"band_gap_eV": 0.0, "band_gap_with_spin_orbit_eV": 0.0}, "structure": {"cell": {"a": 6.277, "b": 3.611, "c": 8.973, "beta": 100.18}, "sites": [["Hg", "2m", 0.2457, 0, 0.507], ["Zr", "1a", 0, 0, 0], ["Zr", "1e", 0.5, 0.5, 0], ["S", "2m", 0.3755, 0, 0.1667], ["S", "2n", 0.1241, 0.5, 0.8311]], "relaxed_in": "r²SCAN+rVV10", "starting_structure": "a calculated one from the Alexandria database"}, "ground_state": {"method": "r²SCAN+rVV10", "program": "dft", "energy_above_hull_meV_per_atom": 46, "band_gap_eV": 0.0, "band_gap_with_spin_orbit_eV": 0.0, "magnetic_order": "none"}, "notes_on_the_results": {"notes": ["When HSE06 is made self-consistent with spin–orbit coupling, there is still no gap.", "The remaining notes are on the crystal's structure and ground state.", "The crystal's relaxation began in space group P1 with 8 atoms in the primitive cell, and ended within 0.03 Å of the higher symmetry of space group P2/m."]}, "run_times": {"this_property": ["HSE06 single point with band energies (8 atoms, 96 k-points, bands at 5 k-points): 50 s on 16 vCPUs (Intel Xeon).", "r²SCAN+SOC single point with band energies (8 atoms, 144 k-points, with a search for the band edges over many further k-points): 51 s on 16 vCPUs (Intel Xeon).", "HSE06+SOC single point with band energies (8 atoms, 96 k-points, bands at 1 k-point): 10 min on 16 vCPUs (Intel Xeon).", "r²SCAN single point (8 atoms, 48 k-points): 11 s on 4 vCPUs (Intel Xeon).", "r²SCAN single point (8 atoms, 480 k-points): 20 s on 16 vCPUs (Intel Xeon).", "r²SCAN single point with band energies (8 atoms, 240 k-points, bands at 562 k-points): 18 s on 16 vCPUs (AMD EPYC).", "Together these used 3.4 vCPU-hours."]}}